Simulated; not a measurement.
{"formula": "ThP2S6", "space_group": "P4_2/m", "property": "relaxed structure and formation energy", "method": {"name": "r²SCAN+rVV10", "program": "our DFT code", "known_error": "On compounds with a large volume per atom in our tests, it missed measured formation enthalpies by 0.06 eV per atom and volumes by 1.7% on average. Its competing phases and elements may have used any of our builds. Put on one zero, their energies agreed within 0.13 meV per atom in nine of ten, but about one magnetic run in fifty ended in another state."}, "notes": ["A learned potential took the relaxation's first steps, and DFT finished it. No distortion of lower symmetry was looked for, except any that an order of spins or orbitals brings, so the crystal may be unstable against one.", "The values with spin–orbit coupling rest on a further run, with no atom moved. All the others leave it out. In our tests on ThN and ThTe, the coupling raised the formation energy by 0.01 eV per atom in our DFT code, but by 0.06 and 0.03 in VASP.", "The hull is built from a list of measured and predicted phases of these elements, in the same method. Most of those were relaxed by a learned potential and then loosely by DFT, which in a few left the potential's cell as it was.", "In our tests the cohesive energies of Th to Cm missed by up to 1 eV per atom.", "A label such as S1 counts that element's sites, in the structure's order.", "The formation energy is relative to fcc Th, black P (measured enthalpies usually start from red P or else from white P, which lies higher) and orthorhombic S₈.", "Our list of phases has no other structure of this formula, so none was compared.", "Thorium has no stable isotope, so this crystal is radioactive.", "The gap in r²SCAN+rVV10 is typically 20 to 30% too narrow, by our tests."], "structure": {"cell": {"a": 6.887, "c": 9.926}, "sites": [["Th", "2e", 0, 0, 0.25], ["P", "4j", 0.0631, 0.3501, 0], ["S", "4j", 0.1787, 0.8237, 0], ["S", "8k", 0.2205, 0.3251, 0.1697]], "relaxed_in": "r²SCAN+rVV10", "before_relaxation": {"source": "a calculated one from the Materials Project", "space_group": "P4_2/m", "cell": {"a": 7.005, "c": 9.937}, "sites": [["Th", "2e", 0, 0, 0.25], ["P", "4j", 0.0608, 0.3508, 0], ["S", "4j", 0.1741, 0.8225, 0], ["S", "8k", 0.2131, 0.3237, 0.1697]]}}, "values": {"formation_energy_eV_per_atom": -0.989, "energy_above_hull_meV_per_atom": 0, "cohesive_energy_eV_per_atom": 4.53, "band_gap_eV": 2.94, "gap_is_direct": false, "least_direct_gap_eV": 2.97, "density_g_per_cm3": 3.43, "volume_Å3_per_atom": 26.16, "magnetic_order": "none", "formation_energy_with_spin_orbit_eV_per_atom": -0.988, "band_gap_with_spin_orbit_eV": 2.95, "least_direct_gap_with_spin_orbit_eV": 2.98, "dimensions_of_bonding": 3, "is_polar": false, "nearest_neighbours_Å": {"P–S": 2.01, "Th–S": 2.82}, "neighbours": {"Th": "8 S (4 at 2.82 and 4 at 3.02 Å) [ThS₈ triangular dodecahedron]", "P": "3 S (2 at 2.01 and 1 at 2.05 Å) and 1 P at 2.24 Å", "S1": "1 P at 2.05 Å and 2 Th at 3.02 Å", "S2": "1 P at 2.01 Å and 1 Th at 2.82 Å"}, "lowest_mixture_of_other_formulas": [{"formula": "ThP2S7", "space_group": "Fddd", "share_of_atoms": 0.889, "formation_energy_eV_per_atom": -0.905, "structure_is_by_analogy": true}, {"formula": "ThS2", "space_group": "Pnma", "share_of_atoms": 0.067, "formation_energy_eV_per_atom": -2.329, "structure_is_from": "the Materials Project"}, {"formula": "P", "share_of_atoms": 0.044}], "energy_above_that_mixture_meV_per_atom": -29}, "notes_on_the_results": {"notes": ["Through its 8 S, Th shares edges with 2 Th and 4 P. Through its 3 S, P shares edges with 2 Th.", "The relaxed crystal is itself among the listed phases, one from the Materials Project, and the Materials Project or the COD lists a sample in its space group.", "No moments survive from a start with parallel spins.", "The band gap is indirect, from R to a point near k = (0.04, 0.18, 0). The least direct gap lies at a point near k = (0.04, 0.18, 0). Here k is in the reciprocal axes of the conventional cell."]}, "run_times": {"relaxation_and_ground_state": ["Our DFT code, r²SCAN+rVV10 single point, 2 runs (18 atoms): 8 s (36 k-points, spin-polarised) and 9 s (96 k-points) on 16 vCPUs (AMD EPYC).", "Our DFT code, r²SCAN+rVV10 single point (18 atoms, 18 k-points): 9 s on 4 vCPUs (AMD EPYC).", "Our DFT code, r²SCAN+rVV10 relaxation (18 atoms, 36 k-points, 8 steps): 14 s on 16 vCPUs (AMD EPYC).", "Our DFT code, r²SCAN+rVV10 single point with band energies, 3 runs (18 atoms, 36 k-points): from 9 s (bands at 38 k-points) to 11 s (bands at 30 k-points) on 16 vCPUs (AMD EPYC), summing to 29 s.", "Our DFT code, r²SCAN+rVV10+SOC single point with band energies (18 atoms, 18 k-points, bands at 11 k-points): 13 s on 16 vCPUs (AMD EPYC).", "Together these used 20 vCPU-minutes."]}}